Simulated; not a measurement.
{"formula": "CdSb", "space_group": "Pbca", "property": "the elastic constants, and the bulk, shear and Young's moduli", "method": {"name": "small strains, starting from the crystal as relaxed in vdW-DF-cx", "program": "VASP 6.6.1", "run_in": "vdW-DF-cx", "as_run": ["VASP strained the relaxed crystal, in vdW-DF-cx."], "in_general": "The cell is strained slightly along each independent direction, its atoms are relaxed, and the elastic constants are read from the stresses, in the ground state's own method and magnetic order. The moduli are Hill's means for a dense polycrystal at 0 K. They say how a perfect crystal gives at first, and nothing of when it yields or breaks. Our DFT code, VASP or ABINIT gives the forces and stresses, and our own scripts fit the constants to them. Outside our DFT code they also relax the atoms, and they correct VASP's stress for its cutoff."}, "notes": ["VASP strained the relaxed crystal, in vdW-DF-cx."], "structure": {"cell": {"a": 6.483, "b": 8.26, "c": 8.558}, "sites": [["Cd", "8c", 0.0493, 0.121, 0.1336], ["Sb", "8c", 0.1399, 0.5753, 0.8955]], "relaxed_in": "vdW-DF-cx", "starting_structure": "a measured one from the Crystallography Open Database"}, "values": {"bulk_modulus_in_GPa": 46, "shear_modulus_in_GPa": 18, "Young's_modulus_in_GPa": 48}, "notes_on_the_results": {"notes": ["Elastic constants in GPa (atoms relaxed under strains of about 1%, x along a and y in the plane of a and b): C₁₁ = 66.4, C₁₂ = 36.0, C₁₃ = 30.2, C₂₂ = 78.5, C₂₃ = 34.5, C₃₃ = 71.5, C₄₄ = 11.6, C₅₅ = 24.3, C₆₆ = 19.8.", "A polycrystal, by Hill's mean: bulk modulus 46.2 GPa, shear modulus 18.3 GPa, Young's modulus 48.5 GPa, Poisson's ratio 0.33."]}, "run_times": {"this_calculation": ["The learned potential PET-OMat, finite-difference Hessian to precondition DFT's relaxation, 7 runs (16 atoms): 8 to 9 s each on 4 vCPUs (AMD EPYC), summing to 62 s.", "VASP, vdW-DF-cx relaxation in a fixed cell for the elastic constants, 7 runs (16 atoms, 441 k-points): from 20 min (3 steps) to 78 min (7 steps) on 32 vCPUs, summing to 5.7 h.", "VASP, vdW-DF-cx single point for the elastic constants (16 atoms, 441 k-points): 8.0 min on 32 vCPUs (AMD EPYC).", "Together these used 186 vCPU-hours."]}}